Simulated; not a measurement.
{"formula": "FeNi2", "space_group": "Immm", "property": "plasma frequency and Fermi velocity", "method": {"name": "r²SCAN", "program": "The DFT code and BoltzTraP2 26.3.1", "known_error": "In our tests on 28 metals, its plasma frequencies missed the measured ones by 13% in the median and were mostly too high, most of all in the magnets Fe and FeSn, at 1.7 and 2.6 times the measured."}, "notes": ["BoltzTraP2 interpolated the bands from 941 irreducible k-points. The sums over the Fermi surface are at 300 K, without spin–orbit coupling. The plasma frequency is Drude's, unscreened. All electrons are taken to have one mean free path λ, which isn't calculated. Correlations that make electrons heavier are left out.", "These are the figures of the magnetic order that is given, and can change much with that order.", "The remaining notes are on the crystal's structure and ground state.", "r²SCAN puts the magnetic metals Cr, Fe and Co too low in energy beside many of their compounds, so one that has been made can seem unstable, most of all where that element is among its competing phases.", "r²SCAN can give a metal moments that are too large, or that the real one lacks, and can choose the wrong order."], "values": {"plasma_frequency_eV": 6.54, "rms_fermi_velocity_1e5_m_per_s": 5.38, "resistivity_times_mean_free_path_1e-16_ohm_m2": 7.78, "lowest_plasma_frequency_eV": 6.09, "highest_plasma_frequency_eV": 7.32, "resistivity_times_mean_free_path_along_best_axis_1e-16_ohm_m2": 5.21, "resistivity_times_mean_free_path_along_worst_axis_1e-16_ohm_m2": 11.0, "spin_polarisation_of_current_percent": 56}, "structure": {"cell": {"a": 2.524, "b": 3.425, "c": 7.596}, "sites": [["Fe", "2a", 0, 0, 0], ["Ni", "4i", 0, 0, 0.333]], "relaxed_in": "r²SCAN", "starting_structure": "a calculated one from the Alexandria database"}, "ground_state": {"method": "r²SCAN", "program": "dft", "energy_above_hull_meV_per_atom": 37, "magnetic_order": "ferromagnetic"}, "notes_on_the_results": {"notes": ["The plasma frequency is 7.32 eV along a, 6.14 along c and 6.09 along b, with a root mean square of 6.54.", "The resistivity times λ is 5.21 × 10⁻¹⁶ Ω m² along a, 9.74 along b and 11.0 along c, with a harmonic mean of 7.78.", "The mean plasma frequency is 5.78 eV for the majority spin and 3.07 eV for the minority spin, which add in squares. In these sums the two spins have 0.14 and 0.48 states per eV and atom, with root-mean-square velocities of 9.95 and 2.88 × 10⁵ m/s. With one relaxation time, the current's spin polarisation is 56%, in favour of the majority spin.", "The remaining notes are on the crystal's structure and ground state.", "Another structure of this formula, one from Alexandria in space group I4_1/amd, lies 22 meV per atom below the crystal."]}, "run_times": {"this_property": ["r²SCAN single point with band energies, 3 runs (3 atoms, 6,561 k-points, spin-polarised): from 14 s (bands at 392 k-points) to 19 s (bands at 941 k-points) on 16 vCPUs (AMD EPYC), summing to 47 s.", "BoltzTraP2, band interpolation and Boltzmann transport, 2 runs (3 atoms, 8 bands): 18 s (392 irreducible k-points) and 19 s (941 irreducible k-points) on 4 vCPUs (AMD EPYC).", "Together these used 15 vCPU-minutes."]}}